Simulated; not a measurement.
{"property": "capture of carriers at a defect's level", "host": "monoclinic HfO₂", "formula": "HfO2", "space_group": "P2_1/c", "defect": "In on a site of Hf next to La on a site of Hf", "symbol": "In_Hf–La_Hf", "level": "(+2/+1)", "method": "Every value is calculated by DFT, and not measured, in our plane-wave PAW DFT code. Each is under its method's name: the screened hybrid HSE06; DD-r²SCAN, which is r²SCAN with a share of 1/ε∞ = 0.22 of unscreened exact exchange; the middle-range hybrid HISS; or plain r²SCAN, whose gap is too narrow. The cell has 144 sites, on r²SCAN's lattice, with one mean-value k-point and smooth cutoffs centred on 510 eV (HSE06 and HISS) and 540 eV (DD-r²SCAN and r²SCAN). Each charge's start came from a search of many sites, shapes and spins in r²SCAN and HSE06, on an earlier build. HSE06 relaxed those starts. To find two states that a downhill path joins, one charge's structure is then given the other charge and relaxed. Each method relaxed both states at those spins, and followed each along the line through the minima, with closed shells kept unpolarised. Lower electronic states were searched for at both minima's structures, and not at the other points. The points take a looser SCF tolerance than the default, which moved a test's energy by under 0.2 meV. Where the carrier leaves its orbital on the defect, the difference of the two curves is extended as a straight line. Levels have Kumagai and Oba's correction (Phys. Rev. B 89, 195205), and count from that method's own band edges. The ions beyond the cell are added, as a second vibration that a point charge displaces, to the relaxation energies, Huang–Rhys factors, light, barriers and cross-sections. Cross-sections follow Alkauskas, Yan and Van de Walle (Phys. Rev. B 90, 075202), on each method's anharmonic curves. All take HSE06's electron–phonon coupling with the bands within 26 meV of the edge, uncorrected for the cell's charge, and a point charge's Sommerfeld factor at HSE06's harmonic mean mass. That analysis is by our own code. There is no spin–orbit coupling, dispersion term, vibrational entropy or narrowing of the gap by vibrations.", "lab_check": {"result": "This kind missed most of the marks that were set before it was compared with measurements. Only its levels passed. The figures are HSE06's, mostly for Si, Ge and GaN, and no gate oxide or silicon nitride was checked.", "levels": "Passed in HSE06 and DD-r²SCAN, and missed in the other two. 55 of 57 were found, and missed by 0.13 eV on average (10% of the gap), and by up to 0.67. DD-r²SCAN's missed by 0.13, HISS's by 0.18 and r²SCAN's by 0.28. Differences within a host missed by 0.14 eV, which is 90% of their mean size, though those over 0.2 eV had the right sign in 93% of pairs. The only three in oxides (Ga₂O₃ and ZnO) were all about 0.4 eV too shallow (34 to 71% of their depth). HSE06's gaps of GaN and AlN are 8% too narrow, and the other hybrids' 5 to 16% too wide. Oxides' gaps may be further off.", "relaxation_energies": "Missed. 20 were too large by 0.17 eV on average (53% of the measured mean), as an offset and not a factor, and the other hybrids' were larger still. In GaN about 0.07 eV of that comes from how the measured ones are defined. Changes within a host were good to 28%, and those over 0.1 eV had the right sign in 96% of pairs. Ten phonon energies were 37% too low, largely as they leave out the ions beyond the cell.", "light": "Missed. All 16 energies were too low, by 0.45 eV on average (17%; DD-r²SCAN's missed by 12% and HISS's by 11%) and by up to 1.3 in ZnO, though changes over 0.2 eV within a host all had the right sign. Ten widths in GaN were within 11% on average, but their order was unreliable.", "cross_sections": "Missed badly. 30 of 44 got a value. The 16 that release under three times their relaxation energy were off by a median factor of 10, and by up to 10⁵. The other 14 were off by a median factor of about 6,000, and by up to 10¹⁰ or more, nearly all too low, as were all 7 at attractive centres.", "barriers": "Missed. The cross-sections' own had a value for only 11, which missed by 0.02 eV on average, or as much as their size. Of the 16 classical barriers on the curves, 8 were under 0.1 eV, and the rest were 0.12 to 2.3 eV. So a high barrier or a small cross-section here doesn't show that the real capture is slow."}, "known_error": "A random sample, of 69 levels of 25 defects, was repeated in HSE06 in a cell about twice as large, at one k-point. In gaps over 2 eV the levels moved by 0.3% of the gap on average, the relaxation energies by 1.5% of their mean and the barriers by 5% of theirs. In narrower gaps those were 1.3%, 7% and 27%, the last mostly in a few cases. Cross-sections typically moved under twofold, but at worst by over 10⁵ (in Ge). By the later, fuller set of those repeats, about one in nine distances between the minima, and one in seven Huang–Rhys factors, moved by 10% or more. Searching 26 crossings in all coordinates changed their barriers by about 20% of their mean, and lowered 5 by over 0.1 eV. In a small cell, VASP's HSE06 repeated 172 sums of the two relaxation energies to 0.3% of their mean in the wider gaps, and to 0.5% in the narrower. In one more it ended in another electronic state, and was 55% higher. A barrier that rests on an extended curve is rough. Searching 61 defects again, with three times the random moves, found a lower state at 7 of their 183 stable charges (4%).", "definitions": "Q is the mass-weighted distance along the straight line from the higher charge's minimum (x = 0) to the lower's (x = 1). A charge's relaxation energy is its energy at the other's structure above its own minimum. Its phonon energy is from the cell's curvature along Q about that minimum, and its Huang–Rhys factor counts the phonons in its relaxation. A barrier on the curves is the least classical energy at which the two states meet, with the carrier at its band's edge. Tunnelling or a crossing off the line can make a real activation energy far lower, and a repulsive centre's field adds to it. Marcus's is (released − λ)²/4λ, for the mean relaxation energy λ, where the two are within twofold. A capture is inverted if it releases more than the final charge's relaxation energy. Light's energies are vertical ones, between the level and that band's edge. They're given where they lie in the gap and both charges keep the carrier on the defect, and don't show that it glows. A width is at half height, for a Gaussian. It takes one vibration along the line for all those in the cell, and so is narrower than they would give wherever soft and stiff ones both take part. A cross-section is for direct capture by many phonons alone, into one final structure, and is the coefficient over √(3kT/m), with the density-of-states mass. It leaves out capture through excited or hydrogen-like states, other vibrations, Auger capture and light, so a real one can be far larger. The carrier is taken to be in its band, though many oxides trap holes by themselves. A host's atom between the sites, with an empty site beside it, has sometimes just swung aside by about 1 Å, with its bonds whole. A small v is a vacancy.", "notes_with_values_in_HSE06_unless_they_name_another_method": ["In this host HSE06 traps a hole with no defect, about 0.11 eV from its band's edge. So a defect binds one only by as much as its level is deeper than that.", "Some of these results are doubtful; see the notes after them."], "band_gap_eV": {"HSE06": 5.72, "DD-r²SCAN": 6.58, "HISS": 6.58, "r²SCAN": 4.59}, "level_above_valence_band_eV": {"HSE06": 0.09, "DD-r²SCAN": 0.55, "HISS": 0.55}, "distance_between_the_minima_u½Å": {"HSE06": 3.07, "DD-r²SCAN": 3.34, "HISS": 3.51}, "longest_move_of_an_atom_Å": {"HSE06": 0.14, "DD-r²SCAN": 0.15, "HISS": 0.16}, "part_of_each_relaxation_energy_from_ions_beyond_the_cell_eV": 0.28, "states": [{"charge": 2, "net_spin_μB": 2, "structure_in_HSE06": "One O lies between the sites, with 1 O at 1.46 Å, 1 In at 2.11 Å, 2 Hf at 2.12 to 2.79 Å and 1 La at 2.74 Å. One In lies 0.41 Å from a 7-fold site of Hf, with 6 O at 2.04 to 2.30 Å. One La lies 0.36 Å from a 7-fold site of Hf, with 8 O at 2.28 to 3.10 Å. A 3-fold site of O is empty, 1.06 Å from the O, 2.39 Å from the In and 1.73 Å from the La.", "relaxation_is_a_rough_one_from_an_extended_curve_in": "HSE06, DD-r²SCAN and HISS", "relaxation_energy_eV": {"HSE06": 1.01, "DD-r²SCAN": 1.21, "HISS": 1.33}, "phonon_energy_meV": {"HSE06": 24, "DD-r²SCAN": 26, "HISS": 27}, "Huang_Rhys_factor": {"HSE06": 34.0, "DD-r²SCAN": 40.0, "HISS": 42.0}}, {"charge": 1, "net_spin_μB": 1, "structure_in_HSE06": "One O lies between the sites, with 1 O at 1.46 Å, 1 In at 2.11 Å, 2 Hf at 2.12 to 2.79 Å and 1 La at 2.76 Å. One In lies 0.41 Å from a 7-fold site of Hf, with 6 O at 2.04 to 2.30 Å. One La lies 0.34 Å from a 7-fold site of Hf, with 8 O at 2.28 to 3.14 Å. A 3-fold site of O is empty, 1.05 Å from the O, 2.39 Å from the In and 1.75 Å from the La.", "relaxation_energy_eV": {"HSE06": 1.17, "DD-r²SCAN": 1.32, "HISS": 1.44}, "phonon_energy_meV": {"HSE06": 29, "DD-r²SCAN": 29, "HISS": 29}, "Huang_Rhys_factor": {"HSE06": 34.0, "DD-r²SCAN": 39.0, "HISS": 43.0}}], "electron_capture": {"reaction": "In_Hf–La_Hf(+2) + e⁻ → In_Hf–La_Hf(+1)", "centre": "attractive", "energy_released_eV": {"HSE06": 5.63, "DD-r²SCAN": 6.03, "HISS": 6.03}, "barrier_rests_on_an_extended_curve_in": "HSE06, DD-r²SCAN and HISS", "barrier_on_the_curves_eV": {"HSE06": "over 2.5", "DD-r²SCAN": "over 2.5", "HISS": "over 2.5"}, "Marcus's_barrier_eV": {"HSE06": "over 2.5", "DD-r²SCAN": "over 2.5", "HISS": "over 2.5"}, "emitted_light_eV": {"HSE06": 4.46, "DD-r²SCAN": 4.72, "HISS": 4.59}, "its_width_at_0_K_eV": {"HSE06": 0.53, "DD-r²SCAN": 0.54, "HISS": 0.55}, "doubts_on_the_cross_section": "In HSE06 the capture releases over three times its relaxation energy, where one vibration gives far too little, and other routes usually take over. An attractive centre often captures much faster through its hydrogen-like states.", "direct_multiphonon_cross_section_at_300_K_cm²": {"HSE06": "under 1e-24", "DD-r²SCAN": "under 1e-24", "HISS": "under 1e-24"}, "in_HSE06": {"coupling_eV_per_u½Å": 0.0084, "coupling_taken_at": "In_Hf–La_Hf(+2)", "Sommerfeld_factor_at_300_K": 21.0}}, "hole_capture": {"reaction": "In_Hf–La_Hf(+1) + h⁺ → In_Hf–La_Hf(+2)", "centre": "repulsive", "energy_released_eV": {"HSE06": 0.09, "DD-r²SCAN": 0.55, "HISS": 0.55}, "barrier_rests_on_an_extended_curve_in": "HSE06, DD-r²SCAN and HISS", "Marcus's_barrier_eV": {"HSE06": 0.23, "DD-r²SCAN": 0.1, "HISS": 0.12}, "absorbed_light_that_frees_the_carrier_eV": {"HSE06": 1.26, "DD-r²SCAN": 1.86, "HISS": 1.98}, "direct_multiphonon_cross_section_at_300_K_cm²": {"HSE06": 6.5e-20, "DD-r²SCAN": 1e-17, "HISS": 4.4e-18}, "its_range_among_the_hybrids_in_decades": 2.2, "in_HSE06": {"coupling_eV_per_u½Å": 0.085, "coupling_taken_at": "In_Hf–La_Hf(+2)", "Sommerfeld_factor_at_300_K": 0.0014, "coefficient_at_300_K_cm³_per_s": 4.3e-13, "cross_section_cm²": {"150 K": 6.1e-23, "450 K": 1.3e-18}, "its_activation_energy_near_300_K_eV": 0.22}}, "agreement_between_methods": {"the_level_lies": {"in the gap's lower half": "HSE06, DD-r²SCAN and HISS"}, "the_lower_barrier_on_the_curves_is": {"the hole's": "HSE06, DD-r²SCAN and HISS"}, "the_electron's_capture_is": {"inverted": "HSE06, DD-r²SCAN and HISS"}, "the_hole's_capture_is": {"not inverted": "HSE06, DD-r²SCAN and HISS"}, "range_of_λ_among_the_hybrids_as_percent_of_its_mean": 23}, "atoms_in_HSE06": {"orbital_that_takes_the_carrier": "By Löwdin's projections at x = 0.25 and one k-point, which can make like atoms differ, it has 58% on O15 (mostly p), 9% on O18 (mostly p), 6% on O12 (mostly p) and 6% on O16 (mostly p), and 31% on the half of the atoms that is furthest from the defect.", "bonds_and_near_distances_that_change_most_Å_from_+2_to_+1": ["Hf3–O15 2.180 → 2.046", "Hf4–O15 2.246 → 2.129", "Hf3–O19 2.120 → 2.231", "Hf2–O15 2.133 → 2.043", "Hf2–O13 2.177 → 2.260", "Hf2–O14 2.106 → 2.182"], "columns": "atom | place at x = 0, in Å from the defect's middle | move to x = 1, in Å | moments at x = 0 and 1, in μB | Bader charges likewise", "nearest_atoms": ["In1 | -0.99 -1.56 0.70 | 0.01 0.00 0.00 | 0.00 0.00 | 2.03 2.02", "La1 | 1.62 1.17 0.12 | 0.03 0.01 0.00 | 0.03 0.03 | 2.23 2.22", "O1 | -0.81 0.11 -0.56 | 0.01 0.01 0.01 | 0.00 0.00 | -0.73 -0.74", "O2 | -2.08 0.01 -1.28 | 0.01 0.00 0.01 | 0.00 0.00 | -0.75 -0.75", "O3 | 0.95 -2.21 0.69 | 0.00 -0.01 0.00 | 0.00 0.00 | -1.35 -1.35", "O4 | -2.18 -2.90 1.73 | 0.01 0.00 0.00 | 0.00 0.00 | -1.38 -1.38", "Hf1 | -0.56 1.03 -2.46 | 0.00 0.00 0.01 | 0.00 0.00 | 2.73 2.72", "O5 | -0.06 -0.39 2.21 | 0.00 -0.01 0.01 | 0.00 0.00 | -1.36 -1.36", "O6 | -1.72 -2.68 -0.98 | 0.00 0.00 -0.01 | 0.00 0.00 | -1.38 -1.39", "O7 | 2.72 -0.22 1.56 | 0.00 -0.01 0.00 | 0.00 0.00 | -1.38 -1.39", "O8 | -2.60 -0.12 1.48 | 0.01 0.00 0.00 | 0.00 0.00 | -1.40 -1.40", "O9 | 0.78 3.29 0.57 | -0.01 -0.01 0.01 | 0.47 0.48 | -1.05 -1.05", "O10 | 1.10 1.99 -2.01 | 0.00 0.01 0.00 | 0.00 0.00 | -1.34 -1.35", "O11 | 3.05 -0.27 -1.18 | -0.02 -0.01 -0.01 | 0.01 0.01 | -1.39 -1.39", "Hf2 | 3.96 3.96 0.45 | 0.13 -0.05 0.01 | 0.00 0.00 | 2.77 2.78", "O12 | 5.30 0.34 -0.21 | 0.00 -0.06 -0.05 | 0.05 0.00 | -1.33 -1.36", "O13 | 2.96 5.02 -1.16 | 0.02 -0.02 -0.01 | 0.00 0.00 | -1.40 -1.41", "O14 | 2.54 5.13 1.47 | 0.03 -0.03 -0.01 | 0.00 0.00 | -1.39 -1.40", "O15 | 5.76 2.85 0.70 | 0.06 0.01 0.03 | 0.70 0.00 | -0.89 -1.36", "O16 | 5.43 2.03 3.25 | -0.02 0.00 0.08 | 0.05 0.00 | -1.33 -1.36", "O17 | 6.28 2.04 -1.84 | 0.00 -0.03 -0.04 | 0.04 0.00 | -1.34 -1.36", "Hf3 | 7.09 1.28 -0.02 | -0.08 0.08 0.04 | 0.00 0.00 | 2.78 2.78", "O18 | 5.32 5.33 -0.27 | -0.03 0.10 0.00 | 0.09 0.00 | -1.32 -1.36", "Hf4 | 6.62 3.58 2.65 | -0.02 -0.05 -0.05 | 0.00 0.00 | 2.78 2.78", "O19 | 8.09 -0.19 -1.19 | 0.00 0.00 0.01 | 0.00 0.00 | -1.40 -1.40"]}, "curves_in_HSE06": {"columns": "x | Q in u½Å | the cell's energy in eV above its own minimum, of In_Hf–La_Hf(+2) | of In_Hf–La_Hf(+1). Brackets mark a point that the curve leaves out, as one charge's electrons are changing their state there or before it, and a dash one that wasn't obtained.", "points": ["-1.85 | -5.67 | 2.604 | –", "-1.37 | -4.21 | 1.405 | –", "-0.92 | -2.81 | 0.611 | –", "-0.50 | -1.55 | 0.178 | (1.382)", "0.00 | 0.00 | 0.000 | 0.885", "0.25 | 0.77 | 0.037 | 0.504", "0.50 | 1.54 | (0.124) | 0.227", "0.75 | 2.30 | (0.199) | 0.058", "1.00 | 3.07 | (0.229) | 0.000", "1.39 | 4.27 | (0.386) | 0.147", "1.79 | 5.49 | (0.828) | 0.610", "2.18 | 6.70 | – | 1.412", "2.58 | 7.93 | – | 2.614"]}, "host_crystal": {"primitive_cell_Å": ["5.1136 0.0000 -0.0068", "0.0000 5.1816 0.0000", "-0.8647 0.0000 5.2237"], "supercell_matrix": [[-1, 2, -1], [1, 2, 1], [2, -1, -1]], "nearest_image_Å": 12.4, "means_over_directions_in_r²SCAN": {"optical_permittivity": 4.55, "static_permittivity": 17.6, "mean_longitudinal_optical_phonon_meV": 83}, "masses_of_one_band_and_valley_in_HSE06": {"electron": {"density_of_states": 1.6, "harmonic_mean": 1.3}, "hole": {"density_of_states": 3.1, "harmonic_mean": 2.7}}}, "notes_on_the_results": {"notes_with_values_in_HSE06_unless_they_name_another_method": ["This In_Hf–La_Hf(+2) lies 0.14 eV above the lowest that was found at that charge, and so is metastable. The level between the two charges' lowest states is at 0.23 eV from the valence band's edge.", "The search for starts, in HSE06 or r²SCAN, met a state a little under its own lowest In_Hf–La_Hf(+2), at this charge or another, in which the host had rearranged further or another defect had formed. That state wasn't taken as a start.", "The search for starts, in HSE06 or r²SCAN, met a state a little under its own lowest In_Hf–La_Hf(+1), at this charge or another, in which the host had rearranged further or another defect had formed. That state wasn't taken as a start.", "In r²SCAN a carrier spread over the cell on relaxing, so there are no values.", "With no defect, this host traps two holes in HSE06 as an O–O bond, and this level is little deeper than that, if at all. "]}, "run_times": ["HSE06 relaxation and search for lower electronic states in our DFT code, 4 runs (144 atoms): 38 to 61 s each on one H100.", "HSE06 in our DFT code: both charges' relaxations, the points of both curves, and the searches for lower electronic states (144 atoms): 279 s on one H100.", "HSE06 relaxation of the perfect supercell, and band edges in the primitive cell, in our DFT code (144 atoms): 19 s on one H200.", "HSE06 electron–phonon couplings with the band edges in our DFT code (144 atoms): 120 s on one H100.", "DD-r²SCAN in our DFT code: both charges' relaxations, the points of both curves, and the searches for lower electronic states (144 atoms): 435 s on one H100.", "DD-r²SCAN relaxation of the perfect supercell, and band edges in the primitive cell, in our DFT code (144 atoms): 17 s on one H200.", "HISS in our DFT code: both charges' relaxations, the points of both curves, and the searches for lower electronic states (144 atoms): 407 s on one H100.", "HISS relaxation of the perfect supercell, and band edges in the primitive cell, in our DFT code (144 atoms): 49 s on one H200.", "r²SCAN in our DFT code: both charges' relaxations, the points of both curves, and the searches for lower electronic states (144 atoms): 2,707 s on 32 vCPUs (AMD EPYC 9755).", "r²SCAN relaxation of the perfect supercell, and band edges in the primitive cell, in our DFT code (144 atoms): 20 s on 32 vCPUs (AMD EPYC)."]}